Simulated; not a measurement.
{"formula": "Sn2TeBr2", "space_group": "R-3m", "property": "Bader charges", "method": {"name": "r²SCAN+rVV10, with Bader's analysis of the density", "program": "our DFT code", "known_error": "In our tests on over 100 crystals, our DFT code's and VASP's mean charges of an element differed by 0.01 e in the median, and by about 0.3 e at most, in perchlorates, where our DFT code's match a calculation with all the electrons."}, "notes": ["A Bader charge is not an oxidation state: in a salt it's usually smaller, and in an alloy it also counts how the atoms share the space.", "Our own script averages the atoms' charges, and gives any maximum of the density on a bond between two like atoms of a non-metal or metalloid to those atoms.", "The values leave out spin–orbit coupling.", "The remaining notes are on the crystal's structure and ground state.", "The gap in r²SCAN+rVV10 is typically 20 to 30% too narrow, by our tests.", "With spin–orbit coupling a gap in r²SCAN+rVV10 is usually too narrow, so it needn't be nearer the real one than the gap without."], "structure": {"cell": {"a": 4.389, "c": 29.721}, "sites": [["Sn", "6c", 0, 0, 0.3972], ["Te", "3a", 0, 0, 0], ["Br", "6c", 0, 0, 0.2155]], "relaxed_in": "r²SCAN+rVV10", "starting_structure": "a calculated one from the Alexandria database"}, "values": {"mean_charges_e": {"Sn": 0.96, "Te": -0.77, "Br": -0.58}, "mean_basin_volumes_Å3": {"Sn": 24.8, "Te": 38.3, "Br": 38.4}}, "ground_state": {"method": "r²SCAN+rVV10", "program": "our DFT code", "energy_above_hull_meV_per_atom": 53, "magnetic_order": "none"}, "run_times": {"this_property": ["Our DFT code, r²SCAN+rVV10 single point with Bader charges (5 atoms, 338 k-points): 24 s on 4 vCPUs (Intel Xeon)."]}}